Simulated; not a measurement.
{"formula": "Ba3Sr2CaTe6", "space_group": "C2/m", "property": "infrared spectrum", "method": {"name": "r²SCAN+rVV10, from the harmonic vibrations at Γ and the Born charges, with the response to a field in r²SCAN", "program": "dft", "known_error": "In our tests of r²SCAN on 200 measured infrared and Raman lines of 41 crystals, half of the frequencies were within 1.6% and nine in ten within 7%, soft ones worst, but no intensity was compared with a measurement."}, "notes": ["By symmetry, the optical modes are 10Ag + 5Bg, seen in Raman spectra alone; and 6Au + 12Bu, seen in infrared spectra alone.", "Only a few kinds of bond are examined in naming a mode's motion, so it may also stretch others.", "The lines are at their harmonic, transverse frequencies. Stability away from Γ wasn't calculated. Intensities are areas, averaged over directions and for a mole of the formula as it's written. A relative one has the largest as 100, and is null where symmetry forbids the line. Brackets give the direction of the field that is absorbed. Only the main shares of the kinetic energy are given.", "The values leave out spin–orbit coupling.", "The remaining notes are on the crystal's structure and ground state.", "The gap in r²SCAN+rVV10 is typically 20 to 30% too narrow, by our tests.", "With spin–orbit coupling a gap in r²SCAN+rVV10 is usually too narrow, so it needn't be nearer the real one than the gap without."], "caution": "Some of these results are doubtful; see the notes after them.", "structure": {"cell": {"a": 20.933, "b": 4.799, "c": 9.611, "beta": 103.37}, "sites": [["Ba", "2a", 0, 0, 0], ["Ba", "4i", 0.3326, 0, 0.6656], ["Sr", "4i", 0.3344, 0, 0.1681], ["Ca", "2c", 0, 0, 0.5], ["Te", "4i", 0.1603, 0, 0.5886], ["Te", "4i", 0.1697, 0, 0.0762], ["Te", "4i", 0.4979, 0, 0.266]], "relaxed_in": "r²SCAN+rVV10", "starting_structure": "a calculated one from the Alexandria database"}, "values": {"infrared_active_lines": 18, "strongest_line_cm-1": 119, "its_intensity_km_per_mol": 409, "total_intensity_km_per_mol": 2030, "highest_polar_longitudinal_frequency_cm-1": 178, "lines": [{"frequency_cm-1": 40, "symmetry": "Ag", "relative_intensity": null, "raman_active": true, "kinetic_energy": "Te 52%, Ba 32%, Sr 16%"}, {"frequency_cm-1": 40, "symmetry": "Bg", "relative_intensity": null, "raman_active": true, "kinetic_energy": "Te 53%, Ba 31%, Sr 16%"}, {"frequency_cm-1": 42, "symmetry": "Au (∥ b)", "relative_intensity": 0, "raman_active": false, "kinetic_energy": "Te 55%, Ba 36%"}, {"frequency_cm-1": 42, "symmetry": "Bu (⊥ b)", "relative_intensity": 0, "raman_active": false, "kinetic_energy": "Te 55%, Ba 35%"}, {"frequency_cm-1": 57, "symmetry": "Ag", "relative_intensity": null, "raman_active": true, "kinetic_energy": "Te 52%, Ba 32%, Sr 16%"}, {"frequency_cm-1": 60, "symmetry": "Bu (⊥ b)", "relative_intensity": 0, "raman_active": false, "kinetic_energy": "Te 59%, Ba 31%"}, {"frequency_cm-1": 77, "symmetry": "Bg", "relative_intensity": null, "raman_active": true, "kinetic_energy": "Te 96%"}, {"frequency_cm-1": 81, "symmetry": "Au (∥ b)", "relative_intensity": 12, "raman_active": false, "kinetic_energy": "Ba 59%, Te 30%"}, {"frequency_cm-1": 83, "symmetry": "Bu (⊥ b)", "relative_intensity": 18, "raman_active": false, "kinetic_energy": "Ba 65%, Te 17%, Sr 15%"}, {"frequency_cm-1": 84, "symmetry": "Ag", "relative_intensity": null, "raman_active": true, "kinetic_energy": "Te 96%"}, {"frequency_cm-1": 85, "symmetry": "Au (∥ b)", "relative_intensity": 6, "raman_active": false, "kinetic_energy": "Ba 53%, Sr 26%, Te 21%"}, {"frequency_cm-1": 86, "symmetry": "Bg", "relative_intensity": null, "raman_active": true, "kinetic_energy": "Ba 48%, Sr 32%, Te 20%"}, {"frequency_cm-1": 89, "symmetry": "Bg", "relative_intensity": null, "raman_active": true, "kinetic_energy": "Te 90%"}, {"frequency_cm-1": 90, "symmetry": "Au (∥ b)", "relative_intensity": 1, "raman_active": false, "kinetic_energy": "Te 81%"}, {"frequency_cm-1": 96, "symmetry": "Ag", "relative_intensity": null, "raman_active": true, "kinetic_energy": "Te 90%"}, {"frequency_cm-1": 97, "symmetry": "Bu (⊥ b)", "relative_intensity": 24, "raman_active": false, "kinetic_energy": "Te 67%, Ba 27%"}, {"frequency_cm-1": 97, "symmetry": "Ag", "relative_intensity": null, "raman_active": true, "kinetic_energy": "Te 97%"}, {"frequency_cm-1": 99, "symmetry": "Bu (⊥ b)", "relative_intensity": 8, "raman_active": false, "kinetic_energy": "Te 57%, Ba 36%"}, {"frequency_cm-1": 101, "symmetry": "Ag", "relative_intensity": null, "raman_active": true, "kinetic_energy": "Ba 54%, Te 33%"}, {"frequency_cm-1": 102, "symmetry": "Bu (⊥ b)", "relative_intensity": 20, "raman_active": false, "kinetic_energy": "Te 69%, Ba 29%"}, {"frequency_cm-1": 107, "symmetry": "Bu (⊥ b)", "relative_intensity": 32, "raman_active": false, "kinetic_energy": "Te 59%, Ba 38%"}, {"frequency_cm-1": 107, "symmetry": "Ag", "relative_intensity": null, "raman_active": true, "kinetic_energy": "Te 90%"}, {"frequency_cm-1": 112, "symmetry": "Ag", "relative_intensity": null, "raman_active": true, "kinetic_energy": "Ba 49%, Te 38%"}, {"frequency_cm-1": 113, "symmetry": "Bu (⊥ b)", "relative_intensity": 51, "raman_active": false, "kinetic_energy": "Ba 49%, Te 46%"}, {"frequency_cm-1": 118, "symmetry": "Au (∥ b)", "relative_intensity": 87, "raman_active": false, "kinetic_energy": "Sr 49%, Te 41%", "motion": "stretches Sr–Te"}, {"frequency_cm-1": 119, "symmetry": "Bu (⊥ b)", "relative_intensity": 100, "raman_active": false, "kinetic_energy": "Sr 51%, Te 40%", "motion": "stretches Sr–Te"}, {"frequency_cm-1": 119, "symmetry": "Ag", "relative_intensity": null, "raman_active": true, "kinetic_energy": "Sr 62%, Te 34%", "motion": "stretches Sr–Te"}, {"frequency_cm-1": 120, "symmetry": "Bg", "relative_intensity": null, "raman_active": true, "kinetic_energy": "Sr 47%, Te 41%", "motion": "stretches Sr–Te"}, {"frequency_cm-1": 127, "symmetry": "Bu (⊥ b)", "relative_intensity": 19, "raman_active": false, "kinetic_energy": "Sr 61%, Ca 19%", "motion": "stretches Sr–Te"}, {"frequency_cm-1": 129, "symmetry": "Au (∥ b)", "relative_intensity": 62, "raman_active": false, "kinetic_energy": "Ca 82%, Te 16%", "motion": "stretches Ca–Te"}, {"frequency_cm-1": 134, "symmetry": "Ag", "relative_intensity": null, "raman_active": true, "kinetic_energy": "Sr 69%, Te 18%", "motion": "stretches Sr–Te"}, {"frequency_cm-1": 154, "symmetry": "Bu (⊥ b)", "relative_intensity": 29, "raman_active": false, "kinetic_energy": "Ca 73%", "motion": "stretches Ca–Te"}, {"frequency_cm-1": 163, "symmetry": "Bu (⊥ b)", "relative_intensity": 29, "raman_active": false, "kinetic_energy": "Ca 81%", "motion": "stretches Ca–Te"}]}, "ground_state": {"method": "r²SCAN+rVV10", "program": "dft", "energy_above_hull_meV_per_atom": 17, "magnetic_order": "none"}, "notes_on_the_results": {"notes": ["The second strongest line, at 118 cm⁻¹, is 87% as strong as the strongest, so a small error could make them change places.", "The Born charges, as means over directions and each element's atoms, are 2.54 for Ba, 2.36 for Sr, 2.39 for Ca and −2.45 for Te."]}, "run_times": {"this_property": ["r²SCAN+rVV10 finite-difference Γ-point phonons with their ground state (12 atoms, 36 k-points): 2.1 min on 16 vCPUs (AMD EPYC).", "r²SCAN DFPT permittivity and Born charges with their ground state (12 atoms, 36 k-points, further k-points of its own for the field's response): 78 s on 16 vCPUs (AMD EPYC).", "Together these used 54 vCPU-minutes."]}}